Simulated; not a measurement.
{"formula": "C28H26N4S4", "space_group": "P-1", "property": "effective masses", "method": {"name": "r²SCAN+rVV10 without spin–orbit coupling or phonons, as the bare bands' conductivity masses, averaged over each edge's carriers at 300 K", "program": "The DFT code and BoltzTraP2 26.3.1"}, "notes": ["A carrier's mass is the harmonic mean over directions.", "The distance to the next band is the least at one k-point, among the states within 0.1 eV of the edge.", "A density-of-states mass gives the effective density of states at 300 K, and can lie under the conductivity mass where a band isn't parabolic.", "Values are capped at 50 mₑ. A heavier mass is only rough, and the interpolation's noise can make it far too light.", "Coordinates of k are in the reciprocal axes of the conventional cell."], "caution": "The crystal's structure or ground state is in some doubt; see the notes after the results.", "values": {"electron_mass_mₑ": 18, "electron_masses_by_direction_mₑ": {"at 14° from the normal to the bc plane": 7.8, "at 12° from b": 28, "at 2° from the normal to the ab plane": "over 50"}, "electron_density_of_states_mass_mₑ": 14, "effective_density_of_conduction_states_at_300_K_per_cm3": 1.3e+21, "conduction_bottom_at": "near k = (−0.35, 0.21, 0.25)", "distance_to_the_next_conduction_band_eV": 1.65, "hole_mass_mₑ": 9.0, "hole_masses_by_direction_mₑ": {"at 2° from a": 4.3, "at 7° from the normal to the ac plane": 11, "at 2° from the normal to the ab plane": "over 50"}, "hole_density_of_states_mass_mₑ": 5.6, "effective_density_of_valence_states_at_300_K_per_cm3": 3.3e+20, "valence_top_at": "zone-boundary point k = (−0.5, 0.5, 0.5)", "distance_to_the_next_valence_band_eV": 0.39}, "structure": {"cell": {"a": 5.253, "b": 7.105, "c": 18.061, "alpha": 94.24, "beta": 95.89, "gamma": 111.01}, "sites": [["C", "2i", 0.0266, 0.5033, 0.2642], ["C", "2i", 0.0392, 0.5239, 0.8146], ["C", "2i", 0.1193, 0.0648, 0.9854], ["C", "2i", 0.1781, 0.579, 0.146], ["C", "2i", 0.1891, 0.3377, 0.5171], ["C", "2i", 0.2618, 0.1267, 0.1141], ["C", "2i", 0.2808, 0.1258, 0.6158], ["C", "2i", 0.2949, 0.6472, 0.8542], ["C", "2i", 0.332, 0.171, 0.0414], ["C", "2i", 0.3263, 0.1899, 0.5382], ["C", "2i", 0.4103, 0.9485, 0.7207], ["C", "2i", 0.4423, 0.192, 0.2537], ["C", "2i", 0.4308, 0.9874, 0.6395], ["C", "2i", 0.4645, 0.2259, 0.1735], ["H", "2i", 0.0303, 0.7233, 0.4779], ["H", "2i", 0.0596, 0.0491, 0.6177], ["H", "2i", 0.21, 0.3739, 0.4598], ["H", "2i", 0.1932, 0.8819, 0.7283], ["H", "2i", 0.2243, 0.123, 0.2602], ["H", "2i", 0.2794, 0.4802, 0.5546], ["H", "2i", 0.2502, 0.0545, 0.4969], ["H", "2i", 0.35, 0.2625, 0.6567], ["H", "2i", 0.3521, 0.9421, 0.3678], ["H", "2i", 0.3461, 0.8427, 0.6029], ["H", "2i", 0.452, 0.7401, 0.4633], ["H", "2i", 0.4751, 0.664, 0.7097], ["H", "2i", 0.4971, 0.0926, 0.7574], ["N", "2i", 0.0929, 0.5288, 0.3285], ["N", "2i", 0.3566, 0.6624, 0.1133], ["S", "2i", 0.0717, 0.0479, 0.888], ["S", "2i", 0.335, 0.6556, 0.9522]], "relaxed_in": "r²SCAN+rVV10", "starting_structure": "a measured one from the Crystallography Open Database"}, "ground_state": {"method": "r²SCAN+rVV10", "program": "dft", "energy_above_hull_meV_per_atom": 233, "magnetic_order": "none"}, "notes_on_the_results": {"notes": ["Electrons, whose edge lies at a point near k = (−0.35, 0.21, 0.25): 7.81 mₑ at 14° from the normal to the bc plane, 27.5 at 12° from b and 270 at 2° from the normal to the ab plane, with a harmonic mean of 17.8. Their density-of-states mass, with all bands and valleys, is 13.6 mₑ. At the edge's own wavevector, the next band lies 1.81 eV higher. Among the states within 0.1 eV of the edge, that vertical distance falls to about 1.65 eV.", "Holes, whose edge lies at the zone-boundary point k = (−0.5, 0.5, 0.5): 4.34 mₑ at 2° from a, 11.2 at 7° from the normal to the ac plane and 64 at 2° from the normal to the ab plane, with a harmonic mean of 8.96. Their density-of-states mass, with all bands and valleys, is 5.59 mₑ. At the edge's own wavevector, the next band lies 0.42 eV lower. Among the states within 0.1 eV of the edge, that vertical distance falls to about 0.39 eV.", "The remaining notes are on the crystal's structure and ground state.", "In our tests on crystals of molecules, so narrow a gap in r²SCAN+rVV10 was typically 25 to 40% narrower than HSE06's, which may itself be too narrow."], "on_the_method": {"known_error": "We have no test on crystals of molecules or on bands as narrow as its electrons' and holes', whose masses depend strongly on the functional, and whose real carriers often hop as small polarons."}}, "run_times": {"this_property": ["r²SCAN+rVV10 single point with band energies, 5 runs (62 atoms, 40 k-points): from 15 s (bands at 1 k-point) to 67 s (bands at 320 k-points) on 16 vCPUs, summing to 3.7 min.", "BoltzTraP2, band interpolation and Boltzmann transport (62 atoms, 3 bands, 310 irreducible k-points): 3 s on 4 vCPUs (AMD EPYC).", "Together these used 60 vCPU-minutes."]}}